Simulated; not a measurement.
{"material": "amorphous SiO₂/largely crystalline HfO₂ with an oxide layer of 50% Ta and 50% Y", "family": "dipole layers between amorphous silica and largely crystalline hafnia", "design": {"dopant": "Y", "codopant": "Ta", "share": 50}, "added_cations_1e14_per_cm2": {"Ta": 3.63, "Y": 3.63}, "method": "Learned potentials made this structure. NEP89 quenched the two films, and PET-MAD relaxed them, and then, with every mass set to 25 u, melted the middle of the stack at 5000 K, held it at 3200 K for 4.5 ps, cooled it to 1400 K in 9 ps and then to 100 K, and relaxed it. r²SCAN at 500 eV (PAW, Γ point, dipole correction) then relaxed it for up to 12 steps, towards 0.12 eV/Å. Atoms tagged 0 stayed where the potentials put them, and those tagged 2 moved as one body. The undoped stacks' and crystalline oxides' values were calculated beforehand in the DFT code, with the same PAW files. A threshold shift is the vacuum step of a blank, which is the same stack with a layer of HfO₂, less this stack's.", "check_against_measurements": "This method missed its check: for six elements, differences between mean shifts were 0.32 V off, where 0.25 was allowed and predicting no change gives 0.44. That supports a large change's direction, and not its size. The other quantities are unchecked. Measured with Y alone, in other stacks: −0.14 V for 0.1 nm of its oxide, and −0.22 V for 0.7 nm (Zheng et al., IEEE Transactions on Electron Devices, 2022).", "limits": "There is no silicon channel, gate metal or fixed charge, and the layer was put at the interface by hand. The potentials have no explicit long-range electrostatics. PET-MAD's energies favour large dipoles more than r²SCAN's do, so it probably exaggerates differences between layers. The slab's free faces can set its gap. The melt's height is fixed by an assumed volume for each oxide, which the added thickness mostly repeats.", "note": "This is one small glass. Its step scatters from glass to glass by 0.6 to 1.2 V, depending on the layer, so only the mean of many is a prediction. A state's shares are as the DFT code divides it among the atoms, and another division would give other shares.", "zero_of_the_shifts": "The blank only adds HfO₂ to HfO₂, which should shift nothing, yet its vacuum step lies 0.26 ± 0.05 V from that of the stack with no layer, for an unknown cause. So the zero of these shifts is unsure by about that much, and those from the blank were mostly more negative than the measured ones. This layer's mean shift is negative from the blank and positive from the stack with no layer, so the calculation doesn't show which way it moves a threshold.", "threshold_shift_of_all_cells_V": {"mean": -0.255, "standard_error": 0.076, "cells": 125, "mean_from_the_stack_with_no_layer": 0.014}, "r2SCAN": {"vacuum_step_hafnia_less_silica_eV": -0.294, "slab_gap_eV": 3.523, "highest_filled_state_shares": {"Si": 0.0, "O": 0.96, "Hf": 0.04, "Ta": 0.0, "Y": 0.0}, "lowest_empty_state_shares": {"Si": 0.01, "O": 0.38, "Hf": 0.01, "Ta": 0.6, "Y": 0.01}, "threshold_shift_V": -1.623, "largest_force_left_eV_per_angstrom": 0.108, "dopants": {"Ta": {"effective_coordination_number": 4.96, "oxygen_bond_angstrom": 1.937, "share_of_its_oxygens_on_Si": 0.22, "share_of_its_oxygens_on_Hf": 0.56}, "Y": {"effective_coordination_number": 4.58, "oxygen_bond_angstrom": 2.212, "share_of_its_oxygens_on_Si": 0.33, "share_of_its_oxygens_on_Hf": 0.47}}, "Si_O_Si_bridges": 44, "oxygens_on_one_Si": 8, "O_O_bonds": 0}, "structure_from_the_learned_potentials": {"cell_angstrom": [10.5, 10.5, 29.0], "elements": "Si Si O O Si O Si O O O O O Si O O O Si O O O O Si O O Si O O O O O Si O O O O O O Si O O Si O O O Si O O O O O O Si O Si O O O Si O Si Si O Si Si Si Si Si O Si O Si O O O O Hf O Hf O O Hf O O Hf Hf Hf O Hf Hf O Hf O O O O O O O O Hf Hf O O O Hf Hf O Hf O O O O O Hf O O Hf Hf O O O Hf O O O O O Hf O O O Hf Hf O O O O Hf Hf Hf O O O O Ta O O O O O Y Y Ta O O O O Ta O O Y O O O O Ta Y O", "tags": "111011001010100101001111001110011000111011100111001000000111101000000110222122221111121121111222212122212212221121122211112111211122212211212121111111111111111111111111", "positions_angstrom": [[7.523, 6.318, 12.989], [9.385, 3.158, 11.182], [9.52, 8.162, 9.489], [8.092, 8.083, 7.525], [0.038, 2.025, 8.586], [7.016, 0.453, 16.584], [3.524, 4.917, 7.55], [3.116, 3.634, 6.606], [3.524, 8.91, 10.69], [4.098, 6.416, 5.059], [3.692, 5.872, 11.7], [0.769, 2.7, 5.63], [10.108, 4.708, 13.681], [2.774, 8.664, 6.029], [2.64, 6.227, 7.192], [7.463, 1.264, 9.603], [5.498, 5.743, 5.691], [10.395, 2.548, 10.094], [1.29, 6.825, 5.103], [4.812, 10.078, 5.623], [5.582, 1.549, 11.472], [4.235, 4.913, 10.512], [8.64, 5.392, 13.729], [3.361, 0.94, 10.28], [6.309, 0.128, 5.817], [5.06, 5.32, 7.197], [7.372, 10.296, 11.913], [5.598, 9.992, 9.839], [3.368, 4.835, 9.151], [6.863, 2.955, 7.26], [2.055, 2.389, 6.586], [5.168, 2.25, 8.964], [1.85, 10.017, 12.637], [10.346, 6.828, 7.444], [1.585, 2.335, 8.144], [8.13, 5.674, 8.538], [10.234, 4.116, 12.153], [10.222, 9.647, 9.631], [3.945, 3.435, 11.141], [6.619, 6.899, 5.635], [2.026, 9.067, 11.337], [10.145, 0.403, 8.543], [7.698, 6.231, 11.34], [3.594, 10.123, 8.058], [2.75, 7.057, 5.798], [8.135, 3.86, 10.427], [5.793, 5.113, 10.057], [8.796, 1.983, 12.115], [6.418, 1.572, 5.058], [9.166, 7.465, 5.203], [9.758, 10.246, 11.045], [3.431, 10.082, 6.451], [10.021, 4.987, 5.692], [7.791, 7.989, 5.918], [2.642, 0.963, 6.088], [6.151, 4.342, 5.084], [6.517, 0.387, 7.402], [6.533, 0.472, 10.719], [9.202, 10.406, 13.668], [3.974, 10.048, 9.628], [4.463, 2.108, 10.426], [9.66, 3.036, 7.613], [7.416, 5.254, 10.061], [9.029, 7.041, 8.364], [10.364, 6.546, 5.833], [6.956, 3.012, 5.627], [6.589, 1.735, 8.287], [8.534, 3.008, 5.231], [9.867, 3.431, 6.038], [0.842, 7.746, 16.246], [8.895, 0.384, 12.199], [7.341, 9.453, 5.364], [6.063, 7.375, 23.936], [8.455, 9.124, 21.929], [3.256, 0.374, 23.884], [5.62, 4.166, 18.367], [5.734, 2.125, 22.125], [9.872, 0.371, 22.414], [6.062, 0.375, 23.936], [3.206, 9.125, 21.927], [0.443, 7.416, 18.475], [0.916, 2.432, 17.624], [9.722, 7.428, 20.267], [3.489, 2.144, 19.566], [1.939, 0.702, 17.12], [7.207, 9.124, 23.514], [8.897, 1.631, 18.28], [7.784, 2.071, 19.919], [4.621, 7.374, 22.41], [4.54, 5.825, 18.692], [0.281, 2.177, 19.502], [9.644, 0.573, 20.38], [7.015, 5.775, 18.095], [5.734, 5.624, 22.124], [3.205, 2.126, 21.927], [0.814, 0.371, 23.94], [3.205, 5.628, 21.927], [4.353, 0.242, 20.194], [8.504, 3.875, 23.888], [8.451, 5.588, 19.677], [1.959, 5.622, 23.514], [6.063, 3.876, 23.938], [0.484, 9.123, 22.126], [9.652, 9.159, 18.382], [7.208, 5.624, 23.515], [1.958, 2.122, 23.514], [7.116, 3.999, 19.822], [7.208, 2.123, 23.515], [0.813, 3.872, 23.942], [3.254, 3.874, 23.883], [5.126, 10.297, 14.207], [4.373, 8.797, 17.978], [8.455, 2.125, 21.93], [5.836, 7.36, 18.661], [3.488, 3.647, 18.051], [3.255, 7.375, 23.886], [9.871, 7.372, 22.415], [4.622, 3.875, 22.41], [7.004, 0.196, 19.919], [9.558, 3.665, 20.253], [9.93, 5.75, 18.323], [2.878, 5.271, 19.683], [0.483, 5.622, 22.128], [1.943, 7.189, 19.883], [4.675, 7.007, 16.109], [7.223, 7.318, 20.122], [0.482, 2.123, 22.13], [3.151, 9.043, 19.789], [4.43, 3.883, 20.326], [1.81, 3.551, 19.975], [0.815, 7.372, 23.939], [1.96, 9.121, 23.513], [9.871, 3.872, 22.415], [7.049, 8.986, 18.149], [8.504, 7.375, 23.889], [8.504, 0.373, 23.887], [4.569, 7.727, 20.298], [8.288, 9.051, 19.908], [4.622, 0.376, 22.412], [5.693, 0.162, 18.201], [5.733, 9.125, 22.124], [5.872, 2.129, 18.774], [8.455, 5.626, 21.929], [10.486, 0.3, 16.287], [2.425, 6.398, 13.088], [2.856, 7.589, 14.401], [5.616, 4.218, 16.241], [2.424, 9.75, 15.632], [1.282, 9.397, 9.925], [2.288, 6.308, 17.524], [1.797, 3.849, 16.259], [3.288, 0.542, 14.02], [2.782, 7.926, 16.536], [0.734, 5.919, 13.652], [2.486, 1.923, 15.538], [3.303, 4.938, 14.47], [1.947, 9.06, 18.051], [8.815, 10.363, 17.098], [7.52, 7.812, 13.462], [1.852, 0.824, 19.415], [0.253, 9.214, 14.748], [0.079, 3.823, 14.896], [1.601, 7.594, 11.875], [6.094, 5.652, 13.566], [8.73, 9.018, 15.797], [4.996, 5.472, 15.092], [7.088, 9.666, 14.378], [3.849, 0.935, 17.746]]}, "structure_after_r2SCAN": {"cell_angstrom": [10.5, 10.5, 29.0], "elements": "Si Si O O Si O Si O O O O O Si O O O Si O O O O Si O O Si O O O O O Si O O O O O O Si O O Si O O O Si O O O O O O Si O Si O O O Si O Si Si O Si Si Si Si Si O Si O Si O O O O Hf O Hf O O Hf O O Hf Hf Hf O Hf Hf O Hf O O O O O O O O Hf Hf O O O Hf Hf O Hf O O O O O Hf O O Hf Hf O O O Hf O O O O O Hf O O O Hf Hf O O O O Hf Hf Hf O O O O Ta O O O O O Y Y Ta O O O O Ta O O Y O O O O Ta Y O", "tags": "111011001010100101001111001110011000111011100111001000000111101000000110222122221111121121111222212122212212221121122211112111211122212211212121111111111111111111111111", "positions_angstrom": [[7.617, 6.138, 12.882], [9.445, 3.073, 11.149], [9.487, 8.156, 9.489], [8.092, 8.083, 7.525], [0.042, 1.978, 8.547], [7.257, 0.156, 16.287], [3.524, 4.917, 7.55], [3.116, 3.634, 6.606], [3.559, 8.722, 10.541], [4.098, 6.416, 5.059], [3.916, 5.821, 11.59], [0.769, 2.7, 5.63], [10.225, 4.593, 13.617], [2.774, 8.664, 6.029], [2.64, 6.227, 7.192], [7.491, 1.235, 9.56], [5.498, 5.743, 5.691], [10.435, 2.425, 10.07], [1.29, 6.825, 5.103], [4.812, 10.078, 5.623], [5.669, 1.473, 11.447], [4.351, 4.801, 10.442], [8.782, 5.318, 13.664], [3.425, 0.808, 10.366], [6.309, 0.128, 5.817], [5.06, 5.32, 7.197], [7.504, 10.191, 11.796], [5.638, 9.919, 9.822], [3.399, 4.782, 9.137], [6.863, 2.955, 7.26], [2.055, 2.389, 6.586], [5.152, 2.182, 8.956], [1.846, 9.654, 12.483], [10.346, 6.828, 7.444], [1.585, 2.335, 8.144], [8.13, 5.674, 8.538], [10.332, 4.036, 12.069], [10.274, 9.606, 9.537], [3.985, 3.351, 11.104], [6.619, 6.899, 5.635], [2.039, 8.745, 11.158], [10.207, 0.348, 8.423], [7.833, 6.131, 11.246], [3.594, 10.123, 8.058], [2.75, 7.057, 5.798], [8.224, 3.762, 10.345], [5.892, 4.936, 9.962], [8.828, 1.922, 12.096], [6.418, 1.572, 5.058], [9.166, 7.465, 5.203], [9.895, 10.307, 10.918], [3.431, 10.082, 6.451], [10.021, 4.987, 5.692], [7.791, 7.989, 5.918], [2.642, 0.963, 6.088], [6.151, 4.342, 5.084], [6.517, 0.387, 7.402], [6.606, 0.394, 10.674], [9.356, 10.255, 13.529], [4.016, 9.951, 9.611], [4.507, 2.007, 10.442], [9.66, 3.036, 7.613], [7.497, 5.153, 10.01], [9.029, 7.041, 8.364], [10.364, 6.546, 5.833], [6.956, 3.012, 5.627], [6.589, 1.735, 8.287], [8.534, 3.008, 5.231], [9.867, 3.431, 6.038], [1.093, 7.496, 15.966], [9.007, 0.323, 12.114], [7.341, 9.453, 5.364], [6.377, 7.024, 23.576], [8.769, 8.773, 21.568], [3.569, 0.024, 23.523], [5.904, 3.818, 18.013], [6.048, 1.774, 21.764], [10.186, 0.02, 22.054], [6.376, 0.025, 23.576], [3.52, 8.775, 21.566], [0.726, 7.079, 18.108], [1.153, 2.115, 17.319], [10.015, 7.078, 19.901], [3.779, 1.81, 19.241], [2.201, 0.407, 16.803], [7.521, 8.773, 23.153], [9.157, 1.317, 17.952], [8.057, 1.729, 19.587], [4.935, 7.024, 22.049], [4.824, 5.466, 18.346], [0.565, 1.84, 19.194], [9.954, 0.229, 20.024], [7.302, 5.415, 17.706], [6.048, 5.273, 21.764], [3.519, 1.775, 21.566], [1.127, 0.021, 23.579], [3.519, 5.277, 21.567], [4.649, -0.118, 19.833], [8.817, 3.525, 23.528], [8.755, 5.227, 19.298], [2.273, 5.271, 23.154], [6.376, 3.525, 23.577], [0.798, 8.773, 21.766], [9.907, 8.812, 18.047], [7.522, 5.273, 23.154], [2.272, 1.772, 23.154], [7.406, 3.663, 19.46], [7.522, 1.773, 23.154], [1.127, 3.522, 23.582], [3.568, 3.524, 23.522], [5.249, 10.075, 13.904], [4.619, 8.435, 17.604], [8.769, 1.775, 21.569], [6.12, 6.993, 18.281], [3.732, 3.31, 17.735], [3.569, 7.024, 23.525], [10.185, 7.022, 22.054], [4.936, 3.525, 22.05], [7.299, -0.15, 19.591], [9.848, 3.342, 19.903], [10.242, 5.399, 17.943], [3.175, 4.922, 19.373], [0.797, 5.272, 21.767], [2.244, 6.842, 19.525], [4.941, 6.672, 15.795], [7.516, 6.935, 19.742], [0.796, 1.772, 21.769], [3.434, 8.673, 19.456], [4.738, 3.544, 19.976], [2.1, 3.221, 19.668], [1.129, 7.022, 23.579], [2.274, 8.771, 23.153], [10.185, 3.522, 22.055], [7.294, 8.656, 17.821], [8.818, 7.024, 23.528], [8.818, 0.022, 23.526], [4.883, 7.383, 19.932], [8.55, 8.679, 19.564], [4.936, 0.025, 22.051], [5.941, -0.168, 17.902], [6.047, 8.775, 21.763], [6.134, 1.788, 18.464], [8.769, 5.276, 21.569], [10.741, -0.014, 16.014], [2.56, 6.156, 12.931], [3.14, 7.378, 14.109], [5.8, 3.838, 15.899], [2.654, 9.47, 15.323], [1.309, 9.201, 9.772], [2.57, 6.017, 17.144], [1.984, 3.577, 16.01], [3.413, 0.294, 13.688], [3.072, 7.665, 16.238], [0.872, 5.776, 13.616], [2.686, 1.656, 15.222], [3.416, 4.673, 14.205], [2.22, 8.769, 17.749], [9.074, 10.054, 16.804], [7.451, 7.612, 13.363], [2.145, 0.515, 19.082], [0.447, 8.92, 14.46], [0.181, 3.619, 14.759], [1.656, 7.246, 11.62], [6.254, 5.282, 13.281], [8.954, 8.722, 15.501], [5.164, 5.121, 14.801], [7.207, 9.507, 14.212], [4.123, 0.605, 17.402]]}, "run_times": ["melt and quench of 2 cells with the learned potential PET-MAD, 64 runs (168 atoms): 2,266 to 6,217 s each on 4 vCPUs (AMD EPYC, Intel Xeon).", "r²SCAN relaxation, 128 runs (168 atoms): 132 to 744 s each on 16 vCPUs (AMD EPYC, Intel Xeon).", "HSE06 single point, 4 runs (168 atoms): 416 to 631 s each on 16 vCPUs (AMD EPYC)."]}